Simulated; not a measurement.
{"formula": "Ti6Nb3Zn", "space_group": "P2_1/m", "property": "orbital make-up of the electronic states", "method": {"name": "r²SCAN, with Löwdin's projections of the states", "program": "our DFT code", "known_error": "In our tests on 61 crystals, our DFT code and VASP agreed within 0.05 eV on a centre and 1 point on a share nine times in ten, but another choice of orbitals often changes a share by 10 to 60% of itself, and typically moves a centre by 0.1 eV, or by 0.3 for an early metal's d and 0.7 for a metal's p."}, "notes": ["Our DFT code projects the states on free atoms' orbitals, made orthogonal by Löwdin's method, and our own script averages over energy, so counts and shares are approximate.", "A shell's centre is the mean energy of the middle 80% of its filled states, over all its element's atoms, and its marks are the means around their 10% and 90% points. Its count includes its share of the bonds, so a formally empty shell has one too.", "In our tests against measurement (in arXiv:1505.05245 and arXiv:2007.11150), r²SCAN put the d states of Zn and Cd 1.6 to 3.2 eV too high.", "Energies are from the Fermi level, and states are counted down to −17 eV. A shell may have gaps between its marks, so its centre is a mean and needn't be a level. Weight in a distant band can pull a mark far out, and the centre too.", "Densities of states are of both spins, and are converged to about 5%, except beside narrow peaks and in dips. Those at the Fermi level are averaged over about 0.1 eV, so beside a steep edge they take in its tail.", "The rest of the states lies in shells that aren't named, such as most elements' outer s, or in no orbital, as between the atoms. Most metals' empty p shells aren't projected on, so their neighbours' counts and shares take in part of that weight.", "The remaining notes are on the crystal's structure and ground state.", "r²SCAN can give a metal moments that are too large, or that the real one lacks, and can choose the wrong order."], "structure": {"cell": {"a": 7.882, "b": 4.636, "c": 9.912, "beta": 107.66}, "sites": [["Ti", "2e", 0.0444, 0.25, 0.4028], ["Ti", "2e", 0.2534, 0.25, 0.9975], ["Ti", "2e", 0.3441, 0.25, 0.3066], ["Ti", "2e", 0.4425, 0.25, 0.6103], ["Ti", "2e", 0.6457, 0.25, 0.1964], ["Ti", "2e", 0.8599, 0.25, 0.8055], ["Nb", "2e", 0.1538, 0.25, 0.7051], ["Nb", "2e", 0.7342, 0.25, 0.4997], ["Nb", "2e", 0.9525, 0.25, 0.103], ["Zn", "2e", 0.5585, 0.25, 0.8964]], "relaxed_in": "r²SCAN", "starting_structure": "a calculated one from the Alexandria database"}, "values": {"filled_shells": {"Ti 3d": {"electrons_per_atom": 2.9, "centre_eV": -1.22, "lower_mark_eV": -2.8, "upper_mark_eV": -0.3}, "Nb 4d": {"electrons_per_atom": 4.5, "centre_eV": -1.54, "lower_mark_eV": -2.9, "upper_mark_eV": -0.4}, "Zn 3d": {"electrons_per_atom": 9.9, "centre_eV": -7.09, "lower_mark_eV": -7.2, "upper_mark_eV": -7.0}}, "states_at_the_fermi_level_per_eV_per_atom": 0.93, "mean_states_per_eV_per_atom_in_ranges_from_the_fermi_level": {"−1.5 to 0 eV": 1.36, "−0.3 to 0 eV": 1.13, "0 to 0.3 eV": 1.02, "0 to 1.5 eV": 0.95}, "shares_at_the_fermi_level_percent": {"Ti 3d": 57, "Nb 4d": 26, "the rest": 18}, "states_at_the_fermi_level_per_eV_per_atom_of_its_element": {"Ti 3d": 0.88, "Nb 4d": 0.8, "Zn 3d": 0.014}}, "ground_state": {"method": "r²SCAN", "program": "our DFT code", "energy_above_hull_meV_per_atom": 59, "magnetic_order": "antiferromagnetic"}, "notes_on_the_results": {"notes": ["Within 1.5 eV of the Fermi level the density of states, per eV and atom and averaged over about 0.1 eV, is highest (1.67) at −0.55 eV. It stays above half of that from −1.48 to +1.08 eV. Within 1.5 eV of the Fermi level it is lowest (0.61) at +1.40 eV."]}, "run_times": {"this_property": ["Our DFT code, r²SCAN single point with density of states (40 atoms, 96 k-points, 490-point k-mesh for the density of states, spin-polarised): 33 min on 16 vCPUs (Intel Xeon)."]}}